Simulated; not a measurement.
{"formula": "KBe2(BO3)F2", "space_group": "R32", "property": "spin–orbit splittings at the band edges", "method": {"name": "r²SCAN with spin–orbit coupling", "program": "dft", "known_error": "In our tests on 11 semiconductors with no atom heavier than tellurium, r²SCAN's split-off energies were typically 5% under the measured ones (in Carrier and Wei, arXiv:cond-mat/0403409), while its gaps are usually too narrow, and its spin splittings have had only one test against measurement (Sakano et al., arXiv:1205.3005)."}, "notes": ["The bands, and so the gap, were made self-consistent with spin–orbit coupling, with no atom moved.", "Coordinates of k are in the reciprocal axes of the conventional cell.", "The remaining notes are on the crystal's structure and ground state.", "The gap in r²SCAN is typically 20 to 30% too narrow, by our tests."], "values": {"r²SCAN_gap_without_the_coupling_eV": 6.95, "r²SCAN_gap_with_the_coupling_eV": 6.94, "valence_top_at": "near k = (0, 0, 0.75)", "conduction_bottom_at": "Γ", "valence_spin_splitting_meV": 13, "conduction_spin_splitting_meV": 0, "conduction_spin_splitting_coefficient_α_eV_Å": "under 0.05"}, "measured": ["Measured: optical gap 8.43 eV (UV absorption edge).", "Measured: optical gap 8.45 eV (UV absorption edge)."], "structure": {"cell": {"a": 4.425, "c": 18.535}, "sites": [["K", "3a", 0, 0, 0], ["Be", "6c", 0, 0, 0.1976], ["B", "3b", 0, 0, 0.5], ["O", "9e", 0.6906, 0, 0.5], ["F", "6c", 0, 0, 0.2797]], "relaxed_in": "r²SCAN", "starting_structure": "a measured one from the Crystallography Open Database"}, "ground_state": {"method": "r²SCAN", "program": "dft", "energy_above_hull_meV_per_atom": 0, "magnetic_order": "none"}, "notes_on_the_results": {"notes": ["Without the coupling, neither edge is a threefold level that lies clear of the other bands, so no split-off energy is given.", "Spins at the valence edge: the band's two branches lie 13 meV apart, with their spins along [0 0 1]. The edge is a valley away from the k-points at which time reversal makes them meet, so it has no linear coefficient. Of such points the band comes nearest to the edge at Γ, 9.4 meV lower, near which its branches part by 2αk, with α of 0.06 eV Å along [0 0 1] and next to nothing across it.", "Spins at the conduction edge: the band's two branches lie within 1 meV of each other. Near Γ they have no splitting that is linear in k, or one with a coefficient under 0.05 eV Å."]}, "run_times": {"this_property": ["r²SCAN+SOC single point with band energies (9 atoms, 108 k-points, with a search for the band edges over many further k-points): 8 s on 16 vCPUs (AMD EPYC)."]}}